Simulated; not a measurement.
{"formula": "KCdSb", "space_group": "P4/nmm", "property": "point defect", "of": {"defect": "K vacancy"}, "method": {"name": "r²SCAN+rVV10 supercell at one k-point, searched from several starting structures in PBEsol, corrected for its size, and set against HSE06's band edges", "program": "VASP 6.6.1, with our DFT code for the band edges and the permittivity, and pydefect 0.10.1 for the correction", "known_error": "This sort of defect wasn't checked systematically, but donors' levels deeper than 0.1 eV were 0.4 eV from measured ones on average, and anion vacancies' 0.6 eV; formation energies were 0.5 eV off for Schottky and Frenkel pairs, nearly all in halides, and a like calculation of neutral oxygen vacancies was 0.8 eV off; those tests had no host whose gap r²SCAN closes."}, "notes": ["Charges from +1 to −1 were calculated, in a supercell of 48 atoms whose images lie 12.6 Å apart. There, at one mean-value k-point, away from Γ, VASP relaxed five defect structures with PBEsol, and then, with r²SCAN+rVV10, the best at each charge that the defect held. A relaxation stops, often at its first step in the second functional, once it is predicted to gain under 4 meV more in the first or 8 meV in the second, and that gain is counted. One that runs out of steps may have up to 50 meV left. The size correction (after Kumagai and Oba) uses a static permittivity of 9.7 to 19.0 by axis, from our DFT code's perturbation theory with r²SCAN. That functional gives this crystal a direct gap of only 0.08 eV, so the permittivity is a rough one, from a coarse k-mesh that avoids the points of high symmetry.", "The remaining notes are on the crystal's structure and ground state.", "A real form can lie above another if it is made at high pressure or temperature. DFT can also misrank two forms, as r²SCAN puts rutile above anatase, and hcp Co above bcc."], "caution": "Some of these results are doubtful; see the notes after them.", "structure": {"origin_choice": 2, "cell": {"a": 4.786, "c": 8.218}, "sites": [["K", "2c", 0.25, 0.25, 0.3431], ["Cd", "2a", 0.75, 0.25, 0], ["Sb", "2c", 0.25, 0.25, 0.7877]], "relaxed_in": "r²SCAN+rVV10", "starting_structure": "a calculated one from the Materials Project"}, "values": {"host_band_gap_eV": 0.37, "stable_charges": [0, -1], "transition_levels": [{"charges": "0/-1", "above_valence_band_eV": 0.03, "below_conduction_band_eV": 0.34, "kind": "shallow acceptor"}], "formation_energy_with_fermi_level_at_valence_band_top_eV": {"0": 0.61, "-1": 0.65}, "formation_energy_with_fermi_level_in_mid_gap_eV": 0.46, "growth_for_these_energies": {"favours_the_defect": "most", "chemical_potentials_from_elements_at_0_K_eV": {"K": -1.38}, "in_equilibrium_with": ["solid CdSb from the Materials Project"]}, "opposite_growth": {"chemical_potentials_from_elements_at_0_K_eV": {"K": -0.45}, "in_equilibrium_with": ["solid KCd₁₃ from the Materials Project", "solid K₁₁Cd₂Sb₅ from the Materials Project"], "adds_to_formation_energy_eV": 0.93}}, "ground_state": {"method": "r²SCAN+rVV10", "program": "our DFT code", "energy_above_hull_meV_per_atom": 6, "magnetic_order": "none"}, "notes_on_the_results": {"notes": ["Aligned by the mean electrostatic potential, HSE06's valence-band top lies 0.12 eV below r²SCAN+rVV10's, and its conduction-band bottom 0.22 eV above r²SCAN+rVV10's, whose gap is 0.04 eV with the supercell's settings. Since its bands meet or nearly do, r²SCAN+rVV10's edges needn't be the same states as HSE06's, so whatever rests on them is rough. Spin–orbit coupling is left out, and may narrow that gap by up to a few tenths of an eV. Unless it is said below, a deep level stays put while those edges move, so its depth changes by that edge's shift.", "The level (0/−1) is shallow: no deeper state of its hole was found by a search that began in PBEsol, and a hydrogen-like model with a calculated band mass of 0.51 free-electron masses binds it by roughly 0.03 eV.", "At a charge of −1, its 5 nearest Sb (at first 3.55 to 3.65 Å away) move by under 0.05 Å on average, its 4 nearest Cd (at first 3.70 Å away) move about 0.05 Å inwards, and its 4 nearest K (at first 4.26 Å away) move about 0.1 Å inwards.", "The remaining notes are on the crystal's structure and ground state.", "The crystal lies 6 meV per atom above another structure of this formula, one built by analogy with a form of NaCdSb, in space group Pnma.", "In r²SCAN+rVV10, a gap as narrow as this crystal's is often half the real one, or less."]}, "run_times": {"this_property": ["Our DFT code, r²SCAN single point, 2 runs (6 atoms): 9 s (75 k-points) and 17 s (486 k-points) on 4 vCPUs.", "Our DFT code, r²SCAN single point with band energies, 4 runs (6 atoms, 256 k-points): from 11 s (bands at 4 k-points) to 20 s (bands at 126 k-points) on 4 vCPUs (AMD EPYC), summing to 58 s.", "Our DFT code, HSE06 single point with band energies, 6 runs (6 atoms, 72 k-points): from 50 s (bands at 3 k-points) to 77 s (bands at 6 k-points) on 16 vCPUs (AMD EPYC), summing to 6.1 min.", "Our DFT code, r²SCAN single point with band energies (6 atoms, 108 k-points, bands at 4 k-points): 6 s on 4 vCPUs (AMD EPYC).", "Our DFT code, r²SCAN DFPT permittivity and Born charges with their ground state (6 atoms, 75 k-points): 4.0 min on 4 vCPUs (AMD EPYC).", "Our DFT code, r²SCAN DFPT Γ-point phonons with their ground state (6 atoms, 75 k-points): 8.1 min on 4 vCPUs (AMD EPYC).", "pydefect, finite-size charge corrections, 4 runs: 2 s each on 4 vCPUs, summing to 8 s.", "Its runs, timed or not, include those on the perfect crystal, and any on an element, but not those behind its hull of competing phases."]}}